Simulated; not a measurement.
{"formula": "K2PaWO6", "space_group": "Fm-3m", "property": "electric field gradients and quadrupole couplings", "method": {"name": "r²SCAN", "program": "dft", "known_error": "In our tests on 74 crystals, none a known magnet or with a U, 83 quadrupole couplings lay typically 10% from the measured ones, but small ones can be far off, and in four salts with nearly degenerate d orbitals Fe's Mössbauer splittings were mostly 1.6 to 3 times too large."}, "notes": ["The gradients are for atoms at rest. Vzz is the tensor's principal value of largest size. A coupling is the size of eQVzz/h, for the isotope's tabulated quadrupole moment Q (Stone, IAEA, INDC(NDS)-0833, 2021).", "Spin–orbit coupling is left out, which can move the gradients at and beside Pa and W. In our tests it moved some heavy elements' by next to nothing, and Bi's in Bi₂Se₃ by over half.", "The gradients are those of the magnetic state, whose order, uneven filling of the orbitals or slight distortion can give a site a gradient or an asymmetry that the structure's symmetry forbids. Where it makes a site's atoms differ, the largest is given. An NQR line leaves out the hyperfine field of that order, which would split it.", "The remaining notes are on the crystal's structure and ground state.", "Few compounds of Pa have been made, so a missing competing phase is likelier than usual.", "Without a U, r²SCAN can turn an insulating oxide or halide with moments into a metal.", "The magnetic orders were compared without spin–orbit coupling, which is strong on W, and can change which is lowest.", "r²SCAN can give a metal moments that are too large, or that the real one lacks, and can choose the wrong order."], "caution": "The crystal's structure or ground state is in some doubt; see the notes after the results.", "values": {"sites": {"K": {"Vzz_1e21_V_per_m2": 0.0}, "Pa": {"Vzz_1e21_V_per_m2": 0.0}, "W": {"Vzz_1e21_V_per_m2": 0.0}, "O": {"Vzz_1e21_V_per_m2": 1.66, "asymmetry": 0.0, "Vzz_axis": "along ⟨100⟩ (along its bonds to Pa and W)", "isotope": "17O", "quadrupole_coupling_size_MHz": 1.03, "highest_NQR_line_MHz": 0.309}}}, "structure": {"cell": {"a": 8.301}, "sites": [["K", "8c", 0.25, 0.25, 0.25], ["Pa", "4a", 0, 0, 0], ["W", "4b", 0.5, 0.5, 0.5], ["O", "24e", 0.2638, 0, 0]], "relaxed_in": "r²SCAN", "starting_structure": "a calculated one from the Alexandria database"}, "ground_state": {"method": "r²SCAN", "program": "dft", "energy_above_hull_meV_per_atom": 64, "magnetic_order": "ferromagnetic"}, "notes_on_the_results": {"notes": ["Among the atoms of O, Vzz lies along 3 different directions.", "By Löwdin's projections, O's p orbital along the axis of Vzz holds 1.58 electrons, and the two across it 1.67 each on average. These counts move charge from anions to cations, so they compare only between sites with like neighbours, and to about 0.03 electron. In our tests an imbalance of under 0.2 electron followed the gradient poorly.", "The remaining notes are on the crystal's structure and ground state.", "The crystal's relaxation began in space group I4/mmm with 10 atoms in the primitive cell, and ended within 0.03 Å of the higher symmetry of space group Fm-3m.", "The W ions lie on a symmetry axis and, by a rough count from the net moment, may have their d level partly filled. Uniform strains that split it led to no clearly lower state, but no run started from a Jahn–Teller distortion that alternates from ion to ion. So r²SCAN could have missed a gap that needs such a distortion, or an order of the orbitals or charges."]}, "run_times": {"this_property": ["r²SCAN single point with electric field gradients, 2 runs (10 atoms, spin-polarised): 10 s (11×11×11 k-mesh) and 22 s (14×14×14 k-mesh) on 16 vCPUs (AMD EPYC).", "r²SCAN single point (10 atoms, 864 k-points, spin-polarised): 54 s on 4 vCPUs (Intel Xeon).", "Together these used 12 vCPU-minutes."]}}